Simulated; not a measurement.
{"material": "amorphous SiO₂/largely crystalline HfO₂ with an oxide layer of 75% Y and 25% P", "family": "dipole layers between amorphous silica and largely crystalline hafnia", "design": {"dopant": "P", "codopant": "Y", "share": 75}, "added_cations_1e14_per_cm2": {"P": 1.81, "Y": 5.44}, "method": "Learned potentials made this structure. NEP89 quenched the two films, and PET-MAD relaxed them, and then, with every mass set to 25 u, melted the middle of the stack at 5000 K, held it at 3200 K for 4.5 ps, cooled it to 1400 K in 9 ps and then to 100 K, and relaxed it. r²SCAN at 500 eV (PAW, Γ point, dipole correction) then relaxed it for up to 12 steps, towards 0.12 eV/Å. Atoms tagged 0 stayed where the potentials put them, and those tagged 2 moved as one body. The undoped stacks' and crystalline oxides' values were calculated beforehand in the DFT code, with the same PAW files. A threshold shift is the vacuum step of a blank, which is the same stack with a layer of HfO₂, less this stack's. In trials with P alone, no chain of bonds joined the silica to the hafnia in 3 of 16 cells. The shift of such a cell is that of two separate faces with the oxide between them, and not of a bonded gate stack.", "check_against_measurements": "This method missed its check: for six elements, differences between mean shifts were 0.32 V off, where 0.25 was allowed and predicting no change gives 0.44. That supports a large change's direction, and not its size. The other quantities are unchecked. No measured shift was compared for P. Measured with Y alone, in other stacks: −0.14 V for 0.1 nm of its oxide, and −0.22 V for 0.7 nm (Zheng et al., IEEE Transactions on Electron Devices, 2022).", "limits": "There is no silicon channel, gate metal or fixed charge, and the layer was put at the interface by hand. The potentials have no explicit long-range electrostatics. PET-MAD's energies favour large dipoles more than r²SCAN's do, so it probably exaggerates differences between layers. The slab's free faces can set its gap. The melt's height is fixed by an assumed volume for each oxide, which the added thickness mostly repeats.", "note": "This is one small glass. Its step scatters from glass to glass by 0.6 to 1.2 V, depending on the layer, so only the mean of many is a prediction. A state's shares are as the DFT code divides it among the atoms, and another division would give other shares.", "zero_of_the_shifts": "The blank only adds HfO₂ to HfO₂, which should shift nothing, yet its vacuum step lies 0.26 ± 0.05 V from that of the stack with no layer, for an unknown cause. So the zero of these shifts is unsure by about that much, and those from the blank were mostly more negative than the measured ones.", "threshold_shift_of_all_cells_V": {"mean": -0.339, "standard_error": 0.076, "cells": 128, "mean_from_the_stack_with_no_layer": -0.074}, "r2SCAN": {"vacuum_step_hafnia_less_silica_eV": -0.519, "slab_gap_eV": 3.538, "highest_filled_state_shares": {"Si": 0.0, "O": 0.94, "Hf": 0.06, "Y": 0.0, "P": 0.0}, "lowest_empty_state_shares": {"Si": 0.0, "O": 0.44, "Hf": 0.56, "Y": 0.0, "P": 0.0}, "threshold_shift_V": -0.641, "largest_force_left_eV_per_angstrom": 0.089, "dopants": {"P": {"effective_coordination_number": 3.98, "oxygen_bond_angstrom": 1.536, "share_of_its_oxygens_on_Si": 0.38, "share_of_its_oxygens_on_Hf": 0.12}, "Y": {"effective_coordination_number": 5.02, "oxygen_bond_angstrom": 2.265, "share_of_its_oxygens_on_Si": 0.39, "share_of_its_oxygens_on_Hf": 0.48}}, "Si_O_Si_bridges": 43, "oxygens_on_one_Si": 10, "O_O_bonds": 0}, "structure_from_the_learned_potentials": {"cell_angstrom": [10.5, 10.5, 30.0], "elements": "Si Si O O Si O Si O Si Si O O O O O O Si O O Si O O Si O O O O O Si O O O O Si O O Si Si O O Si O Si Si O O Si Si O O O O O O Si O O O O O O O Si O O Si O Si Si O O Si O O O O O O Hf O Hf O O O Hf O O O O O O O Hf O O Hf O O O Hf O Hf Hf Hf Hf O Hf O Hf Hf O Hf O O O O O Hf O O Hf Hf O O Hf Hf O O O O O O O O O Hf Hf O O O Hf O Hf Hf O Y P P O Y Y O O O O Y O O O O O O Y Y O O", "tags": "0101000011100001110111100100111111100110000111000101011000111001111011102221111221112111112212221111212212212112212121122121211112111222112111121111111111111111111111", "positions_angstrom": [[4.026, 0.804, 6.254], [7.838, 4.521, 13.705], [7.85, 9.579, 5.408], [7.626, 6.621, 10.162], [6.425, 9.243, 6.165], [7.815, 1.216, 8.621], [9.622, 6.257, 6.083], [5.628, 2.714, 8.901], [5.411, 9.471, 12.655], [2.935, 4.187, 11.977], [2.542, 7.752, 11.085], [0.784, 2.546, 5.563], [5.471, 4.987, 5.614], [0.204, 5.222, 5.382], [9.85, 6.064, 7.702], [6.151, 8.133, 11.997], [7.186, 2.54, 9.343], [4.086, 1.017, 14.75], [6.724, 6.075, 7.675], [7.047, 5.495, 9.145], [0.267, 4.221, 9.832], [3.559, 4.007, 10.443], [0.898, 2.838, 10.466], [9.876, 7.841, 5.736], [8.093, 5.905, 5.573], [4.839, 9.882, 16.647], [2.8, 4.302, 5.502], [1.184, 4.244, 7.575], [7.391, 7.064, 11.74], [7.256, 2.3, 10.93], [1.673, 3.182, 11.832], [1.881, 1.848, 9.561], [9.328, 4.167, 14.147], [4.654, 4.028, 9.238], [5.62, 5.176, 9.823], [3.598, 0.368, 7.787], [8.024, 10.09, 8.531], [1.551, 8.008, 9.78], [3.891, 9.808, 12.305], [4.524, 2.376, 6.098], [1.084, 0.961, 5.866], [5.212, 10.276, 5.781], [9.383, 9.387, 5.977], [9.433, 8.886, 10.993], [7.477, 5.666, 12.575], [3.811, 3.787, 13.224], [1.238, 4.073, 5.964], [2.177, 0.593, 8.576], [4.113, 4.438, 7.755], [8.596, 1.16, 12.941], [6.049, 7.687, 5.767], [6.22, 0.422, 12.441], [2.629, 0.649, 5.385], [8.306, 9.568, 10.031], [10.111, 0.981, 12.341], [6.734, 9.429, 7.768], [9.28, 9.691, 7.583], [1.032, 0.646, 7.454], [7.843, 4.033, 9.034], [10.174, 1.947, 11.04], [1.522, 6.54, 8.983], [10.432, 10.447, 5.284], [4.257, 4.004, 6.197], [10.315, 9.994, 11.761], [7.123, 5.253, 15.012], [5.359, 0.112, 15.303], [1.969, 9.522, 9.248], [0.467, 5.274, 8.595], [7.139, 1.75, 12.423], [8.699, 7.966, 12.09], [6.744, 0.901, 15.323], [6.55, 6.152, 6.08], [5.515, 9.824, 23.904], [7.98, 8.405, 22.561], [2.965, 9.948, 24.017], [4.184, 10.041, 19.549], [3.955, 7.95, 17.92], [0.234, 1.289, 21.993], [2.596, 3.02, 18.44], [10.488, 9.975, 24.06], [9.816, 1.401, 23.707], [6.955, 1.175, 18.27], [1.487, 8.487, 18.344], [9.404, 6.598, 20.12], [9.583, 4.738, 23.574], [1.349, 3.032, 20.251], [8.654, 4.782, 18.603], [1.568, 1.097, 18.299], [6.407, 3.307, 19.598], [0.238, 4.774, 21.926], [3.076, 6.605, 23.945], [8.004, 4.553, 22.39], [5.308, 1.399, 19.7], [0.58, 3.064, 23.854], [8.449, 6.431, 24.035], [6.736, 10.009, 22.334], [9.219, 2.882, 16.67], [2.157, 5.65, 12.257], [5.44, 4.939, 21.966], [2.571, 6.492, 18.505], [5.544, 1.349, 22.098], [5.278, 8.234, 19.693], [4.22, 8.287, 23.455], [1.909, 3.06, 22.328], [8.057, 9.981, 18.333], [2.732, 8.314, 22.041], [1.621, 10.011, 22.411], [2.003, 6.603, 16.451], [4.271, 1.101, 23.708], [0.313, 1.2, 19.875], [1.023, 4.745, 18.326], [9.642, 8.08, 23.612], [0.389, 6.491, 23.916], [4.055, 6.632, 20.031], [2.81, 4.852, 22.1], [9.539, 6.412, 16.648], [5.797, 1.791, 24.716], [5.057, 4.793, 19.984], [9.396, 10.24, 19.8], [8.667, 3.011, 24.416], [6.946, 6.379, 22.517], [10.274, 4.674, 19.874], [8.055, 0.921, 22.986], [9.372, 2.642, 19.574], [4.339, 4.988, 23.609], [8.144, 6.71, 18.46], [2.3, 9.394, 15.834], [6.605, 10.172, 20.323], [1.387, 6.586, 20.221], [3.496, 3.065, 23.778], [0.215, 8.25, 22.011], [6.657, 6.432, 20.155], [3.725, 4.766, 18.363], [5.568, 6.817, 23.891], [2.75, 1.196, 22.186], [1.703, 6.515, 22.346], [7.871, 2.992, 18.189], [1.348, 9.988, 20.445], [6.028, 4.344, 24.396], [3.987, 2.948, 20.189], [3.14, 10.112, 17.804], [9.401, 8.303, 18.284], [0.156, 8.338, 19.883], [6.857, 2.858, 23.476], [1.382, 7.968, 13.298], [4.007, 3.181, 15.27], [2.453, 7.171, 12.554], [6.149, 5.072, 16.194], [4.74, 5.409, 15.678], [0.131, 4.61, 16.156], [3.881, 7.632, 15.665], [5.454, 9.25, 14.314], [2.197, 3.316, 16.39], [0.522, 1.04, 13.67], [6.84, 8.397, 18.351], [2.383, 10.242, 13.773], [6.189, 3.602, 16.646], [6.985, 3.101, 13.363], [10.478, 8.034, 10.149], [3.719, 7.226, 13.388], [6.515, 6.014, 17.313], [5.446, 8.301, 21.791], [0.303, 8.209, 16.498], [8.856, 1.324, 15.257], [4.066, 1.603, 17.976], [9.161, 10.203, 16.62]]}, "structure_after_r2SCAN": {"cell_angstrom": [10.5, 10.5, 30.0], "elements": "Si Si O O Si O Si O Si Si O O O O O O Si O O Si O O Si O O O O O Si O O O O Si O O Si Si O O Si O Si Si O O Si Si O O O O O O Si O O O O O O O Si O O Si O Si Si O O Si O O O O O O Hf O Hf O O O Hf O O O O O O O Hf O O Hf O O O Hf O Hf Hf Hf Hf O Hf O Hf Hf O Hf O O O O O Hf O O Hf Hf O O Hf Hf O O O O O O O O O Hf Hf O O O Hf O Hf Hf O Y P P O Y Y O O O O Y O O O O O O Y Y O O", "tags": "0101000011100001110111100100111111100110000111000101011000111001111011102221111221112111112212221111212212212112212121122121211112111222112111121111111111111111111111", "positions_angstrom": [[4.026, 0.804, 6.254], [7.895, 4.529, 13.603], [7.85, 9.579, 5.408], [7.727, 6.55, 10.124], [6.425, 9.243, 6.165], [7.815, 1.216, 8.621], [9.622, 6.257, 6.083], [5.628, 2.714, 8.901], [5.41, 9.472, 12.381], [2.946, 4.172, 11.881], [2.584, 7.699, 10.933], [0.784, 2.546, 5.563], [5.471, 4.987, 5.614], [0.204, 5.222, 5.382], [9.85, 6.064, 7.702], [6.164, 8.16, 11.7], [7.194, 2.551, 9.31], [4.176, 0.881, 14.517], [6.724, 6.075, 7.675], [7.081, 5.464, 9.116], [0.287, 4.24, 9.844], [3.519, 4.014, 10.344], [0.919, 2.841, 10.437], [9.876, 7.841, 5.736], [8.093, 5.905, 5.573], [4.967, 9.662, 16.353], [2.8, 4.302, 5.502], [1.184, 4.244, 7.575], [7.387, 7.056, 11.66], [7.303, 2.401, 10.897], [1.7, 3.134, 11.812], [1.911, 1.86, 9.538], [9.445, 4.267, 13.807], [4.673, 4.03, 9.218], [5.664, 5.148, 9.822], [3.598, 0.368, 7.787], [8.024, 10.09, 8.531], [1.544, 7.99, 9.691], [3.878, 9.782, 12.066], [4.524, 2.376, 6.098], [1.084, 0.961, 5.866], [5.212, 10.276, 5.781], [9.383, 9.387, 5.977], [9.447, 8.837, 10.949], [7.352, 5.716, 12.582], [3.912, 3.799, 13.058], [1.238, 4.073, 5.964], [2.177, 0.593, 8.576], [4.113, 4.438, 7.755], [8.587, 1.079, 12.779], [6.049, 7.687, 5.767], [6.184, 0.452, 12.215], [2.629, 0.649, 5.385], [8.316, 9.542, 10.014], [10.113, 0.943, 12.22], [6.734, 9.429, 7.768], [9.28, 9.691, 7.583], [1.032, 0.646, 7.454], [7.867, 4.013, 8.93], [10.193, 1.921, 10.942], [1.54, 6.538, 8.887], [10.432, 10.447, 5.284], [4.257, 4.004, 6.197], [10.361, 9.952, 11.668], [7.359, 5.148, 15.065], [5.446, -0.043, 15.041], [1.937, 9.52, 9.206], [0.467, 5.274, 8.595], [7.141, 1.755, 12.349], [8.7, 7.944, 12.065], [6.837, 0.72, 15.0], [6.55, 6.152, 6.08], [5.777, 9.54, 23.51], [8.243, 8.121, 22.167], [3.228, 9.664, 23.623], [4.41, 9.789, 19.215], [4.102, 7.715, 17.578], [0.502, 1.01, 21.609], [2.764, 2.76, 18.082], [10.75, 9.691, 23.666], [10.079, 1.117, 23.313], [7.185, 0.908, 17.868], [1.642, 8.214, 17.977], [9.636, 6.31, 19.82], [9.846, 4.454, 23.18], [1.564, 2.75, 19.862], [8.889, 4.501, 18.301], [1.727, 0.833, 17.913], [6.63, 3.01, 19.244], [0.51, 4.486, 21.548], [3.339, 6.321, 23.551], [8.267, 4.269, 21.996], [5.509, 1.153, 19.324], [0.842, 2.78, 23.46], [8.712, 6.147, 23.641], [6.999, 9.725, 21.94], [9.347, 2.681, 16.278], [2.127, 5.61, 12.124], [5.694, 4.647, 21.555], [2.756, 6.207, 18.107], [5.807, 1.065, 21.704], [5.456, 7.972, 19.317], [4.482, 8.003, 23.061], [2.172, 2.776, 21.934], [8.196, 9.665, 18.092], [2.995, 8.03, 21.647], [1.884, 9.727, 22.017], [2.164, 6.381, 16.074], [4.534, 0.817, 23.314], [0.52, 0.904, 19.522], [1.216, 4.491, 17.951], [9.904, 7.796, 23.218], [0.652, 6.206, 23.522], [4.29, 6.341, 19.627], [3.072, 4.568, 21.706], [9.709, 6.165, 16.377], [6.06, 1.507, 24.322], [5.296, 4.531, 19.56], [9.622, 9.95, 19.497], [8.93, 2.726, 24.022], [7.208, 6.095, 22.124], [10.523, 4.406, 19.522], [8.318, 0.637, 22.592], [9.583, 2.33, 19.216], [4.602, 4.704, 23.215], [8.333, 6.413, 18.225], [2.428, 9.24, 15.57], [6.878, 9.881, 19.897], [1.612, 6.294, 19.831], [3.758, 2.781, 23.384], [0.487, 7.969, 21.631], [6.933, 6.243, 19.912], [3.896, 4.478, 17.975], [5.83, 6.533, 23.498], [3.012, 0.912, 21.792], [1.965, 6.231, 21.953], [8.11, 2.714, 17.891], [1.608, 9.711, 20.044], [6.29, 4.06, 24.002], [4.213, 2.716, 19.83], [3.263, 9.863, 17.52], [9.539, 8.027, 18.013], [0.367, 8.067, 19.531], [7.119, 2.574, 23.082], [1.501, 7.926, 13.175], [4.184, 3.038, 15.027], [2.519, 7.112, 12.384], [6.24, 4.824, 16.079], [4.926, 5.321, 15.473], [0.273, 4.397, 15.772], [4.014, 7.491, 15.346], [5.495, 9.139, 14.006], [2.342, 3.064, 16.057], [0.497, 0.981, 13.57], [6.988, 8.069, 17.944], [2.422, 10.206, 13.602], [6.199, 3.307, 16.287], [7.025, 3.096, 13.319], [10.481, 7.965, 10.109], [3.842, 7.099, 13.105], [6.534, 5.477, 17.426], [5.662, 8.089, 21.395], [0.407, 7.969, 16.155], [8.976, 0.995, 15.06], [4.234, 1.349, 17.653], [9.326, 9.874, 16.339]]}, "run_times": ["melt and quench of 2 cells with the learned potential PET-MAD, 64 runs (166 atoms): 2,109 to 5,119 s each on 4 vCPUs (AMD EPYC, Intel Xeon).", "r²SCAN relaxation, 128 runs (166 atoms): 110 to 1,414 s each on 16 vCPUs (AMD EPYC, Intel Xeon).", "HSE06 single point, 4 runs (166 atoms): 738 to 1,141 s each on 16 vCPUs (Intel Xeon)."]}